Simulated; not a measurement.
{"formula": "CaMg2As2", "space_group": "P-3m1", "property": "point defect", "of": {"defect": "interstitial H"}, "method": {"name": "HSE06 supercell at one k-point, with the atoms held where r²SCAN left them after a search in PBEsol, and corrected for its size", "program": "VASP 6.6.1, with our DFT code for the band gap and the permittivities, and pydefect 0.10.1 for the correction", "known_error": "Hydrogen's levels were 0.09 eV from measured ones on average in eight semiconductors."}, "notes": ["Charges from +1 to −1 were calculated, in a supercell of 50 atoms whose images lie 10.4 Å apart. There, at one mean-value k-point, away from Γ, VASP relaxed ten defect structures with PBEsol, and then, with r²SCAN, the best at each charge that the defect held. A relaxation stops, often at its first step in the second functional, once it is predicted to gain under 4 meV more in the first or 8 meV in the second, and that gain is counted. One that runs out of steps may have up to 50 meV left. The size correction (after Kumagai and Oba) uses a static permittivity of 13.2 to 15.6 by axis.", "Only its likeliest places were calculated, so a lower one may have been missed. Only the nearest neighbours are listed, so longer bonds may be left out.", "The remaining notes are on the crystal's structure and ground state.", "The gap in r²SCAN is typically 20 to 30% too narrow, by our tests."], "values": {"host_band_gap_eV": 1.91, "stable_charges": [1, -1], "transition_levels": [{"charges": "+1/-1", "above_valence_band_eV": 0.94, "below_conduction_band_eV": 0.97}]}, "structure": {"cell": {"a": 4.347, "c": 7.117}, "sites": [["Ca", "1a", 0, 0, 0], ["Mg", "2d", "1/3", "2/3", 0.3662], ["As", "2d", "1/3", "2/3", 0.7492]], "relaxed_in": "r²SCAN", "starting_structure": "a measured one from the Crystallography Open Database"}, "ground_state": {"method": "r²SCAN", "program": "our DFT code", "energy_above_hull_meV_per_atom": 0, "magnetic_order": "none"}, "notes_on_the_results": {"notes": ["VASP then ran HSE06 on four of the defect's structures and on the perfect cell, with the atoms held. Those are the states that were stable in r²SCAN or might become so, and the hybrid hasn't tested any other charge. The valence-band top is the perfect cell's highest level, moved by r²SCAN's step from its k-point to the true top, and the gap of 1.9 eV is HSE06's by our DFT code.", "As the Fermi level rises through the gap, the defect's charge goes from +1 to −1. (+1/−1) lies 0.94 eV above the valence-band top and 0.97 eV below the conduction-band bottom. It takes more than one electron at once (negative U), and there the charge 0 lies 0.31 eV higher.", "Counting from the valence-band top, the study from r²SCAN's energies, in the same gap, has (+1/−1) at 0.92 eV.", "At a charge of +1, it has 1 As at 1.57 Å. At a charge of −1, it has 6 Mg at 2.50 to 2.59 Å."]}, "run_times": {"this_property": ["Our DFT code, r²SCAN single point (5 atoms, 108 k-points): 4 s on 4 vCPUs (AMD EPYC).", "Our DFT code, HSE06 single point with band energies (5 atoms, 108 k-points, bands at 2 k-points): 23 s on 16 vCPUs (AMD EPYC).", "Our DFT code, r²SCAN single point with band energies (5 atoms, 196 k-points, bands at 4 k-points): 5 s on 4 vCPUs (AMD EPYC).", "Our DFT code, r²SCAN DFPT Γ-point phonons, permittivity and Born charges with their ground state (5 atoms, 144 k-points, 405-point k-mesh for the density and further k-points of its own for the field's response): 19 s on 16 vCPUs (AMD EPYC).", "pydefect, finite-size charge corrections, 15 runs: 2 to 3 s each on 4 vCPUs (AMD EPYC), summing to 35 s.", "Its runs, timed or not, include those on the perfect crystal, and the semilocal search for the defect's structures."]}}